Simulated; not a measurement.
{"formula": "NaMgTiCl6", "space_group": "C2/c", "property": "electric field gradients and quadrupole couplings", "method": {"name": "r²SCAN+U (U = 1.4 eV on Ti)", "program": "dft", "known_error": "In our tests on 74 crystals, none a known magnet or with a U, 83 quadrupole couplings lay typically 10% from the measured ones, but small ones can be far off, and in four salts with nearly degenerate d orbitals Fe's Mössbauer splittings were mostly 1.6 to 3 times too large."}, "notes": ["The gradients are for atoms at rest. Vzz is the tensor's principal value of largest size. A coupling is the size of eQVzz/h, for the isotope's tabulated quadrupole moment Q (Stone, IAEA, INDC(NDS)-0833, 2021). A site's number counts its element's sites in the structure's order.", "The gradients are those of the magnetic state, whose order, uneven filling of the orbitals or slight distortion can give a site a gradient or an asymmetry that the structure's symmetry forbids. Where it makes a site's atoms differ, the largest is given. An NQR line leaves out the hyperfine field of that order, which would split it.", "The remaining notes are on the crystal's structure and ground state.", "The crystal's structure is within 0.1 Å of space group P-31c.", "In our tests on five chlorides and bromides, the gap in r²SCAN with a U was up to 1.5 eV too narrow.", "r²SCAN+U can choose the wrong magnetic order, or give one to a crystal that really has none.", "A U can give moments to a compound with one d electron that really has none, as it does the metal SrVO₃, and VO₂, whose ions really pair.", "With a U, an order of the d orbitals can distort a crystal far more than it really does."], "caution": "Some of these results are doubtful; see the notes after them.", "structure": {"cell": {"a": 6.39, "b": 10.941, "c": 12.253, "beta": 90.3}, "sites": [["Na", "4a", 0, 0, 0], ["Mg", "4e", 0, 0.3319, 0.25], ["Ti", "4e", 0, 0.6675, 0.25], ["Cl", "8f", 0.1407, 0.4971, 0.8642], ["Cl", "8f", 0.1755, 0.1832, 0.8643], ["Cl", "8f", 0.1838, 0.1764, 0.3634]], "relaxed_in": "r²SCAN+U (U = 1.4 eV on Ti)", "starting_structure": "a calculated one from the Alexandria database"}, "values": {"sites": {"Na": {"Vzz_1e21_V_per_m2": -0.21, "asymmetry": 0.56, "isotope": "23Na", "quadrupole_coupling_size_MHz": 0.517, "highest_NQR_line_MHz": 0.272}, "Mg": {"Vzz_1e21_V_per_m2": 0.24, "asymmetry": 0.13, "isotope": "25Mg", "quadrupole_coupling_size_MHz": 1.15, "highest_NQR_line_MHz": 0.345}, "Ti": {"Vzz_1e21_V_per_m2": 8.97, "asymmetry": 0.1, "isotope": "49Ti", "quadrupole_coupling_size_MHz": 53.6, "highest_NQR_line_MHz": 11.5}, "Cl1": {"Vzz_1e21_V_per_m2": -7.87, "asymmetry": 0.61, "Vzz_axis": "at 88° to its shortest bond (to Ti)", "isotope": "35Cl", "quadrupole_coupling_size_MHz": 15.6, "highest_NQR_line_MHz": 8.24}, "Cl2": {"Vzz_1e21_V_per_m2": -6.62, "asymmetry": 0.85, "Vzz_axis": "at 85° to its shortest bond (to Ti)", "isotope": "35Cl", "quadrupole_coupling_size_MHz": 13.1, "highest_NQR_line_MHz": 7.29}, "Cl3": {"Vzz_1e21_V_per_m2": -7.4, "asymmetry": 0.65, "Vzz_axis": "at 88° to its shortest bond (to Ti)", "isotope": "35Cl", "quadrupole_coupling_size_MHz": 14.6, "highest_NQR_line_MHz": 7.81}}}, "ground_state": {"method": "r²SCAN+U", "program": "dft", "energy_above_hull_meV_per_atom": 0, "magnetic_order": "ferromagnetic", "kind_of_order_is_decided_in_this_method": false}, "notes_on_the_results": {"notes": ["By Löwdin's projections, Cl1's p orbital along the axis of Vzz holds 1.95 electrons, and the two across it 1.84 each on average; Cl2's p orbital along the axis of Vzz holds 1.93 electrons, and the two across it 1.84 each on average; Cl3's p orbital along the axis of Vzz holds 1.95 electrons, and the two across it 1.84 each on average. These counts move charge from anions to cations, so they compare only between sites with like neighbours, and to about 0.03 electron. In our tests an imbalance of under 0.2 electron followed the gradient poorly.", "Where the asymmetry is near 1, Vzz's sign and axis say little.", "The remaining notes are on the crystal's structure and ground state.", "The crystal's relaxation began in space group P-31c with 18 atoms in the primitive cell, and didn't keep that symmetry.", "The magnetic order is undecided, since the lowest states are too close to rank with confidence.", "The electrons with a U may settle in several states, and this is the lowest that a search found in this cell."]}, "run_times": {"this_property": ["r²SCAN+U single point with electric field gradients (18 atoms, 108 k-points, spin-polarised): 20 s on 16 vCPUs (Intel Xeon).", "r²SCAN+U single point (18 atoms, 108 k-points, spin-polarised): 16 s on 16 vCPUs (AMD EPYC).", "Together these used 9.6 vCPU-minutes."]}}